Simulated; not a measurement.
{"series": "Cd on Pb's site in different crystals", "what_changes": "the host, in order of its band gap", "about": "These values are gathered from the members' own records, and the series may have further members that aren't given here. A pair of members is compared in the methods that have both. The methods disagree on it if two put it in opposite orders, each by more than any stated margin, and it's otherwise too close to tell if one is within that margin. Signs are counted likewise. A percentage is null where the mean size is within the margin. Agreement between methods doesn't show that they're right.", "quantities": [{"quantity": "formation energy from the elements at 0 K, with the Fermi level in mid-gap, in eV", "methods_and_checks": ["The guest comes from its element at 0 K, and any atom that it replaces returns to its own, so no compound limits their chemical potentials. The Fermi level is in the middle of HSE06's gap, and each method has its own lowest charge there. The elements have r²SCAN's structures and magnetic orders in each method, but for weak moments and moves worth under 0.05 eV, and any change that r²SCAN found in a larger supercell is added in each. Unless it's noted otherwise, the r²SCAN and rev-vdW-DF2 values are VASP's, shifted by our DFT code's difference from it on single points in r²SCAN. The HSE06 value comes from the same code and supercells as its levels, with no dispersion forces. The rev-vdW-DF2 value comes from single points in VASP on r²SCAN's structures and spins, at each charge within 0.5 eV of the lowest in r²SCAN. HSE06's and rev-vdW-DF2's formation energies haven't been checked against measurements."], "members": [{"member": "PbSe (Fm-3m)", "r²SCAN+rVV10": 0.18, "HSE06": 0.1, "rev-vdW-DF2": 0.22}, {"member": "PbS (Fm-3m)", "r²SCAN+rVV10": 0.08, "HSE06": 0.01, "rev-vdW-DF2": 0.16}, {"member": "PbTiO3 (P4mm)", "r²SCAN": 0.58, "HSE06": 0.51, "rev-vdW-DF2": 0.81}, {"member": "PbZrO3 (Pbam)", "note": "The host is probably unstable at 0 K.", "r²SCAN": 0.6, "HSE06": 0.56, "rev-vdW-DF2": 0.75}], "agreement": {"margin": 0.1, "all methods": {"on_each_member's_sign": {"agree": 2, "disagree": 0, "too_close_to_tell": 2}, "on_each_pair's_order": {"agree": 4, "disagree": 0, "too_close_to_tell": 2}}, "rev-vdW-DF2 against HSE06": {"on_each_member's_sign": {"agree": 2, "disagree": 0, "too_close_to_tell": 2}, "on_each_pair's_order": {"agree": 4, "disagree": 0, "too_close_to_tell": 2}, "mean_difference": 0.19, "mean_absolute_difference_as_percent_of_the_mean_size": 64.4, "mean_absolute_difference_in_changes_between_members_as_percent_of_their_mean_size": 28.2}, "r²SCAN+rVV10 against HSE06": {"on_each_member's_sign": {"agree": 0, "disagree": 0, "too_close_to_tell": 2}, "on_each_pair's_order": {"agree": 0, "disagree": 0, "too_close_to_tell": 1}, "mean_difference": 0.075, "mean_absolute_difference_as_percent_of_the_mean_size": null, "mean_absolute_difference_in_changes_between_members_as_percent_of_their_mean_size": null}, "r²SCAN against HSE06": {"on_each_member's_sign": {"agree": 2, "disagree": 0}, "on_each_pair's_order": {"agree": 0, "disagree": 0, "too_close_to_tell": 1}, "mean_difference": 0.055, "mean_absolute_difference_as_percent_of_the_mean_size": 10.3, "mean_absolute_difference_in_changes_between_members_as_percent_of_their_mean_size": null}}}]}